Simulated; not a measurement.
{"formula": "CuTiPSe5", "space_group": "P-1", "property": "band gap", "method": {"name": "HSE06, without phonons or spin–orbit coupling, but for the values that name the coupling", "program": "dft", "known_error": "In our tests on nine compounds of Cu with an early transition metal, HSE06 was usually too wide, by 0.3 eV on average, and in two such oxides of Ag it was within 0.25."}, "notes": ["Coordinates of k are in the reciprocal axes of the conventional cell."], "structure": {"cell": {"a": 7.29, "b": 7.202, "c": 15.276, "alpha": 78.32, "beta": 89.96, "gamma": 76.75}, "sites": [["Cu", "2i", 0.0355, 0.3471, 0.3714], ["Cu", "2i", 0.447, 0.732, 0.8628], ["Ti", "2i", 0.2256, 0.4997, 0.4998], ["Ti", "2i", 0.2727, 0.5028, 0.9999], ["P", "2i", 0.0649, 0.2148, 0.1554], ["P", "2i", 0.4636, 0.6578, 0.6478], ["Se", "2i", 0.0088, 0.4596, 0.8848], ["Se", "2i", 0.0616, 0.2289, 0.529], ["Se", "2i", 0.0925, 0.0806, 0.2943], ["Se", "2i", 0.1534, 0.8667, 0.9257], ["Se", "2i", 0.2516, 0.5549, 0.3283], ["Se", "2i", 0.275, 0.4438, 0.6717], ["Se", "2i", 0.3191, 0.1395, 0.0716], ["Se", "2i", 0.4122, 0.8996, 0.7113], ["Se", "2i", 0.4393, 0.7597, 0.4997], ["Se", "2i", 0.4754, 0.612, 0.1003]], "relaxed_in": "r²SCAN+rVV10", "starting_structure": "a guess, made by putting other elements into another crystal's structure, and relaxing or resizing it with learned potentials"}, "values": {"band_gap_eV": 0.93, "gap_type": "indirect, but nearly direct", "valence_top_at": "zone-boundary point k = (0, 0.5, 0.5)", "conduction_bottom_at": "Γ", "least_direct_gap_eV": 0.95, "least_direct_gap_at": "Γ", "band_gap_with_spin_orbit_eV": 0.93}, "ground_state": {"method": "r²SCAN+rVV10", "program": "dft", "energy_above_hull_meV_per_atom": 0, "band_gap_eV": 0.38, "magnetic_order": "none"}, "notes_on_the_results": {"notes": ["Spin–orbit coupling doesn't change the gap in r²SCAN on this structure, and so is taken not to change HSE06's."]}, "run_times": {"this_property": ["HSE06 single point with band energies (32 atoms, 12 k-points, bands at 7 k-points): 79 s on 32 vCPUs (AMD EPYC).", "HSE06 single point (32 atoms, 12 k-points): 33 s on 32 vCPUs (AMD EPYC).", "r²SCAN single point, 2 runs (32 atoms): 12 s (16 k-points) and 31 s (60 k-points) on 16 vCPUs (AMD EPYC).", "r²SCAN single point with band energies, 2 runs (32 atoms, 36 k-points): 33 s (bands at 29 k-points) and 87 s (bands at 134 k-points) on 16 vCPUs (AMD EPYC).", "r²SCAN+SOC single point with band energies (32 atoms, 24 k-points, with a search for the band edges over many further k-points): 82 s on 16 vCPUs (AMD EPYC).", "Together these used 2.1 vCPU-hours.", "Of these, the runs added for a study of the band edges with spin–orbit coupling (methods run: r²SCAN, r²SCAN+SOC) used 65 vCPU-minutes.", "A calculation may also rest on runs that weren't added for it."]}}